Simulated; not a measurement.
{"formula": "Ta2Se3", "space_group": "P2_1/m", "property": "phonon-limited electrical resistivity", "method": {"name": "An attempt at harmonic phonons and their coupling to the electrons by linear response in r²SCAN, without spin–orbit coupling", "program": "dft", "known_error": "In our tests, several metals that have been made had an imaginary phonon in PBEsol, and of the 48 that didn't, three had one in r²SCAN."}, "notes": ["The remaining notes are on the crystal's structure and ground state.", "A real form can lie above another if it is made at high pressure or temperature. DFT can also misrank two forms, as r²SCAN puts rutile above anatase, and hcp Co above bcc."], "caution": "The crystal's structure or ground state is in some doubt; see the notes after the results.", "values": {"resistivity_300K_microohm_cm": null}, "structure": {"cell": {"a": 6.608, "b": 3.427, "c": 9.282, "beta": 104.54}, "sites": [["Ta", "2e", 0.1141, 0.25, 0.1331], ["Ta", "2e", 0.3245, 0.25, 0.5008], ["Se", "2e", 0.5251, 0.25, 0.2953], ["Se", "2e", 0.729, 0.25, 0.0125], ["Se", "2e", 0.9666, 0.25, 0.6579]], "relaxed_in": "r²SCAN", "starting_structure": "a calculated one from the Materials Project"}, "ground_state": {"method": "r²SCAN", "program": "dft", "energy_above_hull_meV_per_atom": 19, "magnetic_order": "none"}, "notes_on_the_results": {"notes": ["No value is given. In r²SCAN it has an imaginary harmonic phonon, of 3.6i meV at q = (0.5, 0.5, 0) in the reciprocal axes of the cell that is given. The crystal may distort, or be held by its atoms' own motion, or the functional may be wrong. A mode this small can also come from too few k-points. Over the two modes of that frequency, Ta has 71% of the atoms' mean square displacement and Se 29%. That displacement is 64% along b and 36% in the plane of a and c. Of the mean square motion between Ta and its nearest neighbours (Se), 8% is along the bonds and the rest across them. Spin–orbit coupling is left out, which may matter with Ta.", "The remaining notes are on the crystal's structure and ground state.", "Another structure of this formula, one built by analogy with a form of Nb₂Te₃, in space group C2/m, lies 6 meV per atom below the crystal."]}, "run_times": {"this_property": ["r²SCAN single point (10 atoms, 48 k-points): 8 s on 4 vCPUs (AMD EPYC).", "r²SCAN single point (10 atoms, 440 k-points): 15 s on 16 vCPUs (AMD EPYC).", "r²SCAN relaxation (10 atoms, 180 k-points, 7 steps): 17 s on 16 vCPUs (AMD EPYC).", "r²SCAN DFPT electron–phonon coupling with its ground state, Boltzmann resistivity and Eliashberg equations, stopped early after an imaginary phonon (10 atoms, 216 k-points, 8-point q-mesh): 2.9 min on 60 vCPUs (Intel Xeon).", "Together these used 3.0 vCPU-hours."]}}